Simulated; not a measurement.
{"material": "amorphous SiO₂/largely crystalline HfO₂ with an oxide layer of 75% Nb and 25% Dy", "family": "dipole layers between amorphous silica and largely crystalline hafnia", "design": {"dopant": "Dy", "codopant": "Nb", "share": 75}, "added_cations_1e14_per_cm2": {"Dy": 1.81, "Nb": 5.44}, "method": "Learned potentials made this structure. NEP89 quenched the two films, and PET-MAD relaxed them, and then, with every mass set to 25 u, melted the middle of the stack at 5000 K, held it at 3200 K for 4.5 ps, cooled it to 1400 K in 9 ps and then to 100 K, and relaxed it. r²SCAN in our DFT code at 500 eV (PAW, Γ point, dipole correction) then relaxed it for up to 12 steps, towards 0.12 eV/Å. Atoms tagged 0 stayed where the potentials put them, and those tagged 2 moved as one body. The undoped stacks' and crystalline oxides' values were calculated beforehand in our DFT code, with the same PAW files. A threshold shift is the vacuum step of a blank, which is the same stack with a layer of HfO₂, less this stack's. The learned potential is poor for open 4f shells, so it melted Y in place of Dy, and only the DFT relaxation tells the two apart. There Dy is trivalent, with its 4f electrons held in the core, so their levels are left out of the gap.", "check_against_measurements": "This method missed its check: for six elements, differences between mean shifts were 0.32 V off, where 0.25 was allowed and predicting no change gives 0.44. That supports a large change's direction, and not its size. The other quantities are unchecked. Measured with Dy alone, in other stacks: about −0.25 V from a 1 nm cap, of which an unknown share reached the interface (Van Elshocht et al., Journal of Vacuum Science and Technology B 27, 209, 2009). No measured shift was compared for Nb.", "limits": "There is no silicon channel, gate metal or fixed charge, and the layer was put at the interface by hand. The potentials have no explicit long-range electrostatics. PET-MAD's energies favour large dipoles more than r²SCAN's do, so it probably exaggerates differences between layers. The slab's free faces can set its gap. The melt's height is fixed by an assumed volume for each oxide, which the added thickness mostly repeats.", "note": "This is one small glass. Its step scatters from glass to glass by 0.6 to 1.2 V, depending on the layer, so only the mean of many is a prediction. A state's shares are as our DFT code divides it among the atoms, and another division would give other shares.", "caution": "Some of these results are doubtful; see the notes after them.", "zero_of_the_shifts": "The blank only adds HfO₂ to HfO₂, which should shift nothing, yet its vacuum step lies 0.26 ± 0.05 V from that of the stack with no layer, for an unknown cause. So the zero of these shifts is unsure by about that much, and those from the blank were mostly more negative than the measured ones. This layer's mean shift is negative from the blank and positive from the stack with no layer, so the calculation doesn't show which way it moves a threshold.", "threshold_shift_of_all_cells_V": {"mean": -0.151, "standard_error": 0.07, "cells": 128, "mean_from_the_stack_with_no_layer": 0.113}, "r2SCAN": {"vacuum_step_hafnia_less_silica_eV": -1.433, "slab_gap_eV": 3.213, "highest_filled_state_shares": {"O": 0.95, "Si": 0.01, "Hf": 0.02, "Nb": 0.01, "Dy": 0.01}, "lowest_empty_state_shares": {"O": 0.31, "Si": 0.0, "Hf": 0.04, "Nb": 0.65, "Dy": 0.0}, "threshold_shift_V": 0.143, "largest_force_left_eV_per_angstrom": 0.446, "dopants": {"Dy": {"effective_coordination_number": 5.67, "oxygen_bond_angstrom": 2.321, "share_of_its_oxygens_on_Si": 0.18, "share_of_its_oxygens_on_Hf": 0.82}, "Nb": {"effective_coordination_number": 5.32, "oxygen_bond_angstrom": 1.955, "share_of_its_oxygens_on_Si": 0.19, "share_of_its_oxygens_on_Hf": 0.7}}, "Si_O_Si_bridges": 44, "oxygens_on_one_Si": 8, "O_O_bonds": 0}, "structure_from_the_learned_potentials": {"cell_angstrom": [10.5, 10.5, 30.0], "elements": "O Si O Si O O O Si Si Si Si O O O O O O O Si O O O O O O O O Si Si O O O Si Si Si Si O O O O O Si O Si Si O O Si O O O Si Si Si O O Si O O O O O O O O O O Si Si O O Si O O O Hf Hf O O O O Hf Hf O O Hf O O O Hf Hf O Hf O O O O O O Hf Hf Hf O Hf Hf O O O O O O O O O Hf Hf Hf O O O O Hf Hf O O O Hf O O Hf O Hf Hf O Hf O O O O Hf O O O O Nb Nb O Dy Nb O O O O O O O O O Nb O O O O Nb O O O O Nb Dy", "tags": "00011100100010000111001100100010110000110000111000011111110011111011111012211122112222122111112111222211121111111112222122222211112121212212222211111111111111111111111111", "positions_angstrom": [[5.39, 8.342, 5.989], [2.246, 3.444, 6.073], [2.34, 6.485, 8.057], [2.739, 9.055, 11.557], [9.085, 5.184, 10.842], [5.705, 6.698, 12.99], [1.194, 2.421, 5.355], [0.856, 8.887, 6.571], [7.705, 4.548, 10.271], [4.861, 2.137, 6.687], [2.404, 6.354, 6.428], [0.125, 1.775, 7.68], [9.624, 10.284, 10.546], [1.341, 10.381, 6.134], [5.27, 7.155, 8.304], [6.27, 3.005, 6.699], [5.158, 4.375, 8.548], [3.062, 3.679, 10.103], [0.428, 0.644, 11.023], [7.868, 2.504, 15.776], [3.773, 2.955, 5.78], [7.704, 4.504, 8.583], [7.964, 7.527, 14.148], [3.931, 5.832, 11.21], [3.962, 6.274, 6.059], [1.108, 8.76, 8.169], [2.555, 8.183, 10.179], [6.443, 4.4, 7.552], [5.823, 9.786, 6.602], [7.312, 9.922, 6.014], [7.167, 0.613, 10.243], [1.628, 7.661, 5.833], [5.178, 10.429, 13.134], [6.549, 1.82, 11.119], [0.986, 2.712, 8.66], [5.941, 8.342, 9.16], [6.418, 5.698, 6.56], [5.719, 9.681, 8.231], [1.49, 10.068, 11.589], [0.154, 7.054, 14.272], [4.353, 1.982, 8.238], [0.433, 1.247, 6.177], [5.031, 0.62, 6.129], [8.786, 10.09, 6.566], [9.234, 7.331, 15.114], [5.342, 7.943, 10.632], [4.031, 9.944, 12.008], [1.553, 7.498, 9.07], [9.752, 8.802, 6.303], [9.444, 0.815, 5.714], [1.853, 4.984, 5.738], [2.879, 4.623, 11.447], [0.102, 5.185, 10.305], [5.39, 6.5, 11.405], [0.043, 0.447, 15.432], [3.15, 4.03, 12.904], [6.362, 7.791, 14.027], [5.211, 2.488, 10.545], [0.121, 3.906, 9.307], [8.699, 10.322, 8.182], [7.532, 8.575, 9.602], [6.516, 5.528, 10.761], [6.056, 1.199, 12.54], [0.315, 6.66, 9.652], [1.148, 1.631, 9.932], [2.088, 3.343, 7.672], [1.296, 5.054, 11.404], [8.258, 10.052, 9.687], [4.409, 3.164, 9.346], [7.597, 3.08, 11.004], [6.246, 9.214, 13.281], [5.295, 6.881, 6.702], [8.96, 5.906, 15.846], [7.75, 0.561, 24.641], [7.422, 9.311, 22.828], [1.671, 3.914, 18.488], [7.248, 7.517, 19.542], [0.707, 5.766, 19.012], [10.191, 0.566, 24.59], [4.894, 9.317, 22.631], [6.004, 0.66, 20.842], [3.086, 3.81, 14.901], [1.06, 4.06, 23.116], [2.499, 4.059, 24.643], [4.941, 7.565, 24.59], [8.896, 5.811, 24.216], [10.108, 3.857, 17.546], [7.75, 4.06, 24.645], [2.173, 2.31, 22.828], [9.747, 2.236, 20.554], [2.262, 7.286, 18.974], [2.089, 3.916, 16.601], [6.181, 2.598, 16.804], [5.752, 9.133, 19.085], [2.5, 0.56, 24.642], [3.538, 4.046, 20.981], [3.514, 0.657, 20.698], [0.176, 10.004, 18.628], [7.422, 2.312, 22.829], [3.645, 5.81, 24.217], [3.646, 9.309, 24.216], [6.31, 4.062, 23.118], [2.679, 9.25, 19.459], [4.566, 5.654, 20.529], [4.397, 9.249, 20.577], [2.172, 9.311, 22.828], [6.145, 4.142, 20.944], [3.264, 5.44, 18.731], [2.161, 2.048, 14.455], [0.659, 4.197, 20.977], [3.063, 2.418, 18.924], [5.94, 5.932, 18.924], [5.653, 3.039, 18.79], [1.116, 7.839, 17.377], [7.104, 0.328, 19.222], [1.059, 0.561, 23.117], [8.896, 2.311, 24.218], [10.191, 4.066, 24.587], [10.145, 2.318, 22.632], [6.024, 7.519, 21.07], [7.751, 7.56, 24.642], [1.06, 7.561, 23.114], [8.896, 9.31, 24.217], [2.5, 7.559, 24.64], [10.144, 9.32, 22.631], [10.144, 5.82, 22.631], [1.987, 0.684, 19.279], [0.741, 0.482, 20.993], [10.16, 3.432, 14.716], [9.863, 9.314, 20.494], [2.172, 5.809, 22.828], [4.501, 2.428, 20.46], [6.31, 7.561, 23.116], [8.799, 7.525, 20.884], [6.309, 0.56, 23.116], [3.531, 7.341, 20.662], [7.423, 5.81, 22.83], [10.191, 7.566, 24.587], [0.757, 7.545, 20.79], [3.645, 2.31, 24.218], [4.895, 2.316, 22.634], [4.94, 4.065, 24.589], [4.941, 0.562, 24.588], [4.894, 5.819, 22.633], [8.991, 4.037, 16.201], [7.325, 4.143, 19.36], [3.754, 7.747, 17.553], [4.753, 6.053, 16.91], [1.999, 7.364, 14.393], [4.606, 0.205, 14.611], [8.284, 9.176, 19.011], [5.992, 0.697, 17.436], [0.001, 1.47, 12.385], [2.566, 7.878, 12.705], [4.848, 3.719, 15.801], [2.283, 0.086, 17.238], [8.702, 0.483, 20.698], [8.048, 2.3, 19.105], [0.639, 9.527, 16.857], [0.573, 2.222, 19.096], [5.608, 7.721, 15.487], [3.061, 5.948, 15.071], [9.537, 8.602, 16.047], [10.043, 5.799, 20.509], [8.752, 4.071, 20.723], [7.267, 4.317, 17.34], [8.465, 5.834, 19.164], [2.224, 8.9, 15.29], [0.388, 1.779, 14.233], [4.312, 9.663, 16.5]]}, "structure_after_r2SCAN": {"cell_angstrom": [10.5, 10.5, 30.0], "elements": "O Si O Si O O O Si Si Si Si O O O O O O O Si O O O O O O O O Si Si O O O Si Si Si Si O O O O O Si O Si Si O O Si O O O Si Si Si O O Si O O O O O O O O O O Si Si O O Si O O O Hf Hf O O O O Hf Hf O O Hf O O O Hf Hf O Hf O O O O O O Hf Hf Hf O Hf Hf O O O O O O O O O Hf Hf Hf O O O O Hf Hf O O O Hf O O Hf O Hf Hf O Hf O O O O Hf O O O O Nb Nb O Dy Nb O O O O O O O O O Nb O O O O Nb O O O O Nb Dy", "tags": "00011100100010000111001100100010110000110000111000011111110011111011111012211122112222122111112111222211121111111112222122222211112121212212222211111111111111111111111111", "positions_angstrom": [[5.39, 8.342, 5.989], [2.246, 3.444, 6.073], [2.34, 6.485, 8.057], [2.715, 9.039, 11.592], [9.078, 5.212, 10.83], [5.597, 6.684, 12.903], [1.194, 2.421, 5.355], [0.856, 8.887, 6.571], [7.708, 4.566, 10.258], [4.861, 2.137, 6.687], [2.404, 6.354, 6.428], [0.125, 1.775, 7.68], [9.674, 10.132, 10.483], [1.341, 10.381, 6.134], [5.27, 7.155, 8.304], [6.27, 3.005, 6.699], [5.158, 4.375, 8.548], [3.031, 3.636, 10.023], [0.416, 0.58, 10.945], [7.821, 2.56, 15.223], [3.773, 2.955, 5.78], [7.704, 4.504, 8.583], [7.982, 7.472, 13.67], [3.902, 5.821, 11.053], [3.962, 6.274, 6.059], [1.108, 8.76, 8.169], [2.526, 8.199, 10.186], [6.443, 4.4, 7.552], [5.823, 9.786, 6.602], [7.312, 9.922, 6.014], [7.233, 0.616, 10.238], [1.628, 7.661, 5.833], [5.166, 10.488, 13.051], [6.591, 1.838, 11.076], [0.986, 2.712, 8.66], [5.941, 8.342, 9.16], [6.418, 5.698, 6.56], [5.719, 9.681, 8.231], [1.475, 10.075, 11.629], [0.132, 6.94, 13.888], [4.353, 1.982, 8.238], [0.433, 1.247, 6.177], [5.031, 0.62, 6.129], [8.786, 10.09, 6.566], [9.228, 7.342, 14.682], [5.315, 7.966, 10.614], [4.003, 9.974, 11.98], [1.553, 7.498, 9.07], [9.752, 8.802, 6.303], [9.444, 0.815, 5.714], [1.853, 4.984, 5.738], [2.86, 4.62, 11.323], [0.085, 5.202, 10.278], [5.339, 6.489, 11.316], [-0.189, 0.647, 15.297], [3.186, 3.951, 12.718], [6.395, 7.788, 13.808], [5.249, 2.505, 10.51], [0.121, 3.906, 9.307], [8.699, 10.322, 8.182], [7.528, 8.547, 9.593], [6.507, 5.539, 10.724], [6.086, 1.231, 12.488], [0.294, 6.668, 9.615], [1.156, 1.59, 9.896], [2.088, 3.343, 7.672], [1.293, 5.065, 11.352], [8.275, 10.01, 9.676], [4.414, 3.159, 9.328], [7.624, 3.102, 10.993], [6.205, 9.249, 13.174], [5.295, 6.881, 6.702], [8.893, 6.03, 15.585], [7.648, 0.51, 24.047], [7.32, 9.26, 22.233], [1.562, 3.866, 18.185], [7.147, 7.487, 18.946], [0.583, 5.831, 18.436], [10.089, 0.515, 23.996], [4.791, 9.266, 22.037], [5.927, 0.563, 20.278], [2.884, 3.749, 14.661], [0.958, 4.01, 22.522], [2.397, 4.008, 24.048], [4.838, 7.514, 23.995], [8.794, 5.76, 23.622], [9.767, 3.854, 17.262], [7.648, 4.01, 24.051], [2.071, 2.26, 22.234], [9.648, 2.226, 19.954], [2.196, 7.269, 18.271], [1.762, 3.825, 16.272], [6.108, 2.498, 16.2], [5.655, 9.086, 18.43], [2.398, 0.509, 24.048], [3.409, 3.984, 20.39], [3.443, 0.575, 20.167], [0.285, 9.664, 18.109], [7.32, 2.261, 22.235], [3.542, 5.759, 23.623], [3.543, 9.258, 23.622], [6.208, 4.011, 22.523], [2.794, 9.21, 18.717], [4.416, 5.612, 19.954], [4.358, 9.18, 19.994], [2.07, 9.26, 22.234], [6.029, 4.089, 20.359], [3.156, 5.408, 18.185], [1.953, 2.003, 14.098], [0.561, 4.109, 20.291], [2.974, 2.357, 18.424], [5.831, 5.883, 18.411], [5.57, 2.955, 18.222], [1.152, 7.672, 16.448], [7.08, 0.29, 18.694], [0.957, 0.51, 22.523], [8.794, 2.26, 23.624], [10.089, 4.015, 23.992], [10.043, 2.267, 22.038], [5.911, 7.535, 20.469], [7.649, 7.51, 24.048], [0.958, 7.51, 22.52], [8.793, 9.26, 23.623], [2.398, 7.508, 24.046], [10.042, 9.269, 22.036], [10.042, 5.769, 22.037], [1.93, 0.602, 18.753], [0.666, 0.396, 20.42], [10.116, 3.644, 14.339], [9.805, 9.246, 19.912], [2.07, 5.758, 22.234], [4.42, 2.364, 19.894], [6.208, 7.51, 22.522], [8.68, 7.463, 20.307], [6.207, 0.509, 22.522], [3.396, 7.307, 20.043], [7.321, 5.759, 22.236], [10.089, 7.515, 23.993], [0.639, 7.52, 20.26], [3.543, 2.259, 23.624], [4.793, 2.266, 22.04], [4.838, 4.014, 23.995], [4.839, 0.511, 23.994], [4.792, 5.768, 22.038], [8.864, 4.133, 15.79], [7.207, 4.097, 18.787], [3.668, 7.62, 16.898], [4.815, 5.918, 16.373], [1.883, 7.356, 14.394], [4.666, 0.385, 14.527], [8.225, 9.133, 18.45], [6.03, 0.656, 16.953], [-0.203, 1.468, 12.184], [2.601, 7.826, 12.7], [4.672, 3.669, 15.446], [2.251, 0.162, 16.734], [8.652, 0.449, 20.122], [7.954, 2.267, 18.562], [0.67, 9.592, 16.209], [0.471, 2.086, 18.503], [5.786, 7.69, 15.314], [2.971, 5.855, 14.848], [9.519, 8.71, 15.47], [9.894, 5.804, 19.899], [8.635, 4.068, 20.166], [7.041, 4.331, 16.759], [8.339, 5.81, 18.578], [2.018, 9.215, 14.74], [0.172, 1.894, 13.982], [4.368, 9.647, 16.328]]}, "notes_on_the_results": {"known_limit": "Where our DFT code holds a lanthanide's 4f shell in the core, it uses pslibrary's PAW files with an added f projector. That projector was set by agreement with VASP, so a repeat in VASP isn't wholly independent. "}, "run_times": ["melt and quench of 2 cells with the learned potential PET-MAD, 64 runs (170 atoms): 2,602 to 6,623 s each on 4 vCPUs (AMD EPYC, Intel Xeon).", "r²SCAN relaxation in our DFT code, 128 runs (170 atoms): 112 to 731 s each on 16 vCPUs (AMD EPYC, Intel Xeon).", "HSE06 single point in our DFT code, 4 runs (170 atoms): 587 to 910 s each on 16 vCPUs (AMD EPYC, Intel Xeon)."]}